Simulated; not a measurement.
{"formula": "NbZn5", "space_group": "Cmmm", "property": "plasma frequency and Fermi velocity", "method": {"name": "r²SCAN", "program": "Our DFT code and BoltzTraP2 26.3.1", "known_error": "In our tests on 28 metals, its plasma frequencies missed the measured ones by 13% in the median and were mostly too high, most of all in the magnets Fe and FeSn, at 1.7 and 2.6 times the measured."}, "notes": ["BoltzTraP2 interpolated the bands from 375 irreducible k-points. The sums over the Fermi surface are at 300 K, without spin–orbit coupling. The plasma frequency is Drude's, unscreened. All electrons are taken to have one mean free path λ, which isn't calculated. Correlations that make electrons heavier are left out."], "structure": {"cell": {"a": 3.904, "b": 11.243, "c": 4.009}, "sites": [["Nb", "2a", 0, 0, 0], ["Zn", "2c", 0.5, 0, 0.5], ["Zn", "4i", 0, 0.3226, 0], ["Zn", "4j", 0, 0.1624, 0.5]], "relaxed_in": "r²SCAN", "starting_structure": "a calculated one from the Alexandria database"}, "values": {"plasma_frequency_eV": 4.69, "rms_fermi_velocity_1e5_m_per_s": 6.84, "resistivity_times_mean_free_path_1e-16_ohm_m2": 16.5, "lowest_plasma_frequency_eV": 4.07, "highest_plasma_frequency_eV": 5.64, "resistivity_times_mean_free_path_along_best_axis_1e-16_ohm_m2": 12.0, "resistivity_times_mean_free_path_along_worst_axis_1e-16_ohm_m2": 21.9}, "ground_state": {"method": "r²SCAN", "program": "our DFT code", "energy_above_hull_meV_per_atom": 39, "magnetic_order": "none"}, "repeats": [{"of": "a sum over the Fermi surface", "report": ["Fermi surface at 300 K, on the structure that our DFT code relaxed, by BoltzTraP2 on VASP's bands in r²SCAN without spin–orbit coupling.", "The plasma frequency is 5.65 eV along c, 4.20 along b and 4.07 along a, with a root mean square of 4.69. The root-mean-square velocity is 6.84 × 10⁵ m/s. On its own k-mesh and at 300 K, this sum has 0.26 states per eV and atom at the Fermi level.", "With one mean free path for all electrons, the resistivity times that path is 12.0 × 10⁻¹⁶ Ω m² along c, 19.1 along b and 21.8 along a, with a harmonic mean of 16.5.", "Each run chooses its own uniform k-mesh, which here has 2,304 points, so part of any difference from another run may be the mesh's."], "run_times": {"this_calculation": ["BoltzTraP2, band interpolation and Boltzmann transport, 2 runs (6 atoms, 4 bands): 14 s (375 irreducible k-points) and 15 s (156 irreducible k-points) on 4 vCPUs (AMD EPYC)."]}}], "notes_on_the_results": {"notes": ["The plasma frequency is 5.64 eV along c, 4.19 along b and 4.07 along a, with a root mean square of 4.69. On their own k-mesh, these sums have 0.26 states per eV and atom at the Fermi level.", "The resistivity times λ is 12.0 × 10⁻¹⁶ Ω m² along c, 19.1 along b and 21.9 along a, with a harmonic mean of 16.5."]}, "run_times": {"this_property": ["Our DFT code, r²SCAN single point with band energies, 2 runs (6 atoms, 480 k-points): 12 s (bands at 156 k-points) and 20 s (bands at 320 k-points) on 4 vCPUs (AMD EPYC).", "Our DFT code, r²SCAN single point with band energies (6 atoms, 480 k-points, bands at 375 k-points): 7 s on 16 vCPUs (AMD EPYC).", "BoltzTraP2, band interpolation and Boltzmann transport, 2 runs (6 atoms, 4 bands): 12 s (156 irreducible k-points) and 17 s (375 irreducible k-points) on 4 vCPUs (AMD EPYC).", "Together these used 5.9 vCPU-minutes."]}}